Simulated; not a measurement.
{"material": "amorphous SiO₂/largely crystalline HfO₂ with an oxide layer of 75% Sn and 25% Li", "family": "dipole layers between amorphous silica and largely crystalline hafnia", "design": {"dopant": "Sn", "codopant": "Li", "share": 25}, "added_cations_1e14_per_cm2": {"Li": 1.81, "Sn": 5.44}, "method": "Learned potentials made this structure. NEP89 quenched the two films, and PET-MAD relaxed them, and then, with every mass set to 25 u, melted the middle of the stack at 5000 K, held it at 3200 K for 4.5 ps, cooled it to 1400 K in 9 ps and then to 100 K, and relaxed it. r²SCAN at 500 eV (PAW, Γ point, dipole correction) then relaxed it for up to 12 steps, towards 0.12 eV/Å. Atoms tagged 0 stayed where the potentials put them, and those tagged 2 moved as one body. The undoped stacks' and crystalline oxides' values were calculated beforehand in the DFT code, with the same PAW files. A threshold shift is the vacuum step of a blank, which is the same stack with a layer of HfO₂, less this stack's.", "check_against_measurements": "This method missed its check: for six elements, differences between mean shifts were 0.32 V off, where 0.25 was allowed and predicting no change gives 0.44. That supports a large change's direction, and not its size. The other quantities are unchecked. No measured shift was compared for Li. No measured shift was compared for Sn.", "limits": "There is no silicon channel, gate metal or fixed charge, and the layer was put at the interface by hand. The potentials have no explicit long-range electrostatics. PET-MAD's energies favour large dipoles more than r²SCAN's do, so it probably exaggerates differences between layers. The slab's free faces can set its gap. The melt's height is fixed by an assumed volume for each oxide, which the added thickness mostly repeats.", "note": "This is one small glass. Its step scatters from glass to glass by 0.6 to 1.2 V, depending on the layer, so only the mean of many is a prediction. A state's shares are as the DFT code divides it among the atoms, and another division would give other shares.", "zero_of_the_shifts": "The blank only adds HfO₂ to HfO₂, which should shift nothing, yet its vacuum step lies 0.26 ± 0.05 V from that of the stack with no layer, for an unknown cause. So the zero of these shifts is unsure by about that much, and those from the blank were mostly more negative than the measured ones.", "threshold_shift_of_all_cells_V": {"mean": -0.307, "standard_error": 0.076, "cells": 122, "mean_from_the_stack_with_no_layer": -0.059}, "r2SCAN": {"vacuum_step_hafnia_less_silica_eV": -1.291, "slab_gap_eV": 1.485, "highest_filled_state_shares": {"Si": 0.05, "O": 0.94, "Hf": 0.0, "Sn": 0.0, "Li": 0.02}, "lowest_empty_state_shares": {"Si": 0.02, "O": 0.57, "Hf": 0.03, "Sn": 0.37, "Li": 0.0}, "threshold_shift_V": -0.218, "largest_force_left_eV_per_angstrom": 0.1, "dopants": {"Li": {"effective_coordination_number": 3.0, "oxygen_bond_angstrom": 1.954, "share_of_its_oxygens_on_Si": 0.88, "share_of_its_oxygens_on_Hf": 0.12}, "Sn": {"effective_coordination_number": 4.3, "oxygen_bond_angstrom": 1.99, "share_of_its_oxygens_on_Si": 0.41, "share_of_its_oxygens_on_Hf": 0.55}}, "Si_O_Si_bridges": 41, "oxygens_on_one_Si": 14, "O_O_bonds": 0}, "structure_from_the_learned_potentials": {"cell_angstrom": [10.5, 10.5, 29.0], "elements": "Si O O O O O O Si O Si O O Si O Si Si O O O O O O O Si O Si Si Si O Si O O Si O Si O O O Si Si O O O O O O Si Si O O O O O O Si Si O O O O O Si Si O O O O Si O Si O Si O Hf Hf O Hf Hf Hf O O Hf Hf O O Hf Hf O Hf O O O O O O O Hf O Hf Hf O O O Hf O O O O O O Hf O O Hf O O O Hf O O O Hf O O O Hf O Hf O O O O O O O Hf Hf O Hf Hf O O O O Sn Sn O O Sn O O O O O O Li Li O Sn O O O Sn Sn O", "tags": "000101010101000101100110101010011100000101101001111000110010110010111110122221212221221211212122211112212211221111111222222112211121212112212111111111111111111111111", "positions_angstrom": [[4.192, 7.309, 6.303], [10.113, 2.678, 6.979], [5.676, 0.878, 5.181], [2.932, 5.295, 12.011], [7.445, 2.252, 6.687], [5.874, 6.461, 12.25], [2.158, 2.069, 6.458], [7.083, 7.544, 12.307], [2.629, 6.923, 6.076], [10.123, 0.886, 11.46], [1.363, 6.406, 8.404], [1.998, 8.166, 10.464], [7.486, 5.762, 8.638], [6.693, 7.176, 8.524], [5.198, 10.013, 6.0], [7.69, 1.641, 10.189], [8.448, 8.192, 6.437], [7.78, 5.42, 10.2], [1.224, 9.045, 8.155], [10.499, 6.681, 6.036], [5.989, 3.708, 5.313], [2.91, 2.744, 10.925], [3.516, 10.109, 11.849], [3.377, 1.341, 7.253], [2.722, 1.5, 18.35], [1.363, 6.176, 6.776], [9.774, 0.822, 17.064], [5.959, 2.256, 6.063], [8.673, 8.881, 14.487], [1.162, 3.162, 7.139], [6.44, 9.789, 7.021], [10.073, 4.864, 11.654], [1.001, 7.857, 9.142], [7.569, 8.22, 10.891], [8.837, 1.728, 7.284], [5.156, 6.067, 5.944], [8.263, 9.516, 8.84], [6.666, 4.734, 7.683], [5.213, 7.354, 9.141], [2.651, 8.688, 11.839], [4.788, 8.552, 5.397], [4.968, 4.199, 11.765], [4.583, 6.168, 10.04], [4.737, 2.256, 7.164], [6.694, 0.398, 10.411], [1.644, 3.34, 8.695], [6.424, 5.077, 6.089], [6.364, 3.344, 11.838], [6.711, 2.92, 10.318], [3.337, 3.138, 13.574], [3.742, 7.59, 12.288], [8.926, 6.031, 7.954], [8.643, 1.626, 8.892], [3.774, 10.405, 6.669], [3.41, 3.735, 12.08], [8.571, 5.241, 11.692], [4.245, 7.67, 7.901], [7.83, 5.786, 5.589], [5.001, 8.737, 9.941], [1.404, 4.589, 6.453], [1.533, 8.657, 13.061], [8.884, 8.799, 10.134], [8.938, 6.659, 6.444], [8.978, 0.225, 6.672], [8.781, 1.766, 11.392], [2.813, 1.052, 8.751], [10.002, 7.693, 9.816], [2.003, 2.134, 9.732], [0.764, 1.376, 10.424], [4.36, 6.191, 11.667], [8.359, 6.622, 12.644], [8.029, 9.513, 7.229], [8.352, 5.071, 15.499], [9.585, 1.498, 23.392], [4.337, 9.332, 22.291], [0.838, 7.893, 23.816], [6.086, 1.497, 23.393], [1.004, 2.802, 18.455], [9.585, 6.748, 23.391], [1.965, 9.373, 18.105], [2.587, 8.215, 21.999], [7.835, 9.335, 22.294], [2.586, 6.744, 23.388], [4.307, 4.252, 20.136], [0.832, 5.452, 23.758], [0.836, 4.081, 22.29], [9.708, 5.346, 19.598], [7.831, 5.454, 23.765], [2.452, 0.055, 19.68], [0.614, 9.417, 20.173], [7.837, 2.647, 23.818], [0.16, 0.815, 12.99], [6.086, 2.967, 22.003], [0.778, 1.347, 16.762], [7.837, 7.896, 23.819], [4.335, 7.893, 23.817], [7.834, 4.084, 22.292], [5.206, 3.881, 15.316], [5.966, 10.392, 19.212], [2.788, 5.491, 19.426], [7.787, 9.89, 20.053], [2.586, 2.965, 21.997], [4.334, 2.644, 23.817], [2.908, 4.049, 15.728], [7.831, 0.205, 23.767], [9.574, 0.245, 21.807], [6.677, 9.247, 17.437], [4.413, 10.115, 17.7], [0.838, 2.643, 23.816], [2.581, 0.24, 21.806], [0.333, 8.067, 18.436], [7.992, 4.219, 20.136], [0.784, 6.99, 16.812], [2.667, 0.154, 16.628], [5.948, 7.087, 15.956], [2.529, 4.209, 17.799], [8.722, 0.8, 15.869], [0.836, 9.331, 22.29], [9.584, 8.219, 22.003], [6.081, 0.244, 21.807], [0.832, 0.202, 23.76], [4.336, 4.082, 22.29], [2.582, 5.49, 21.805], [5.781, 0.35, 15.048], [6.254, 4.69, 17.864], [6.086, 6.745, 23.392], [6.08, 5.494, 21.805], [6.15, 3.718, 19.488], [1.086, 6.609, 19.602], [9.156, 7.018, 18.77], [4.336, 0.202, 23.762], [6.408, 8.905, 12.978], [6.087, 8.218, 22.003], [4.311, 9.728, 20.189], [9.573, 5.494, 21.806], [10.241, 5.376, 15.903], [9.591, 0.316, 19.784], [9.585, 2.969, 22.003], [2.586, 1.495, 23.39], [4.736, 8.12, 17.16], [4.335, 5.451, 23.761], [10.185, 4.44, 17.836], [6.114, 1.804, 19.054], [0.943, 4.12, 20.086], [5.473, 9.844, 11.47], [10.414, 9.614, 13.906], [3.44, 8.753, 15.772], [1.073, 9.516, 15.494], [1.933, 7.56, 15.134], [3.869, 6.883, 18.471], [9.652, 9.842, 11.154], [0.837, 1.43, 19.955], [0.426, 6.543, 14.33], [9.39, 1.809, 18.342], [3.131, 5.946, 15.37], [0.817, 5.776, 12.543], [2.985, 9.409, 8.442], [1.004, 3.968, 15.398], [7.352, 9.853, 15.625], [9.743, 9.878, 17.892], [5.925, 2.01, 12.707], [3.428, 1.825, 15.712], [4.982, 2.048, 14.463], [6.508, 5.227, 16.013], [7.554, 4.178, 12.485]]}, "structure_after_r2SCAN": {"cell_angstrom": [10.5, 10.5, 29.0], "elements": "Si O O O O O O Si O Si O O Si O Si Si O O O O O O O Si O Si Si Si O Si O O Si O Si O O O Si Si O O O O O O Si Si O O O O O O Si Si O O O O O Si Si O O O O Si O Si O Si O Hf Hf O Hf Hf Hf O O Hf Hf O O Hf Hf O Hf O O O O O O O Hf O Hf Hf O O O Hf O O O O O O Hf O O Hf O O O Hf O O O Hf O O O Hf O Hf O O O O O O O Hf Hf O Hf Hf O O O O Sn Sn O O Sn O O O O O O Li Li O Sn O O O Sn Sn O", "tags": "000101010101000101100110101010011100000101101001111000110010110010111110122221212221221211212122211112212211221111111222222112211121212112212111111111111111111111111", "positions_angstrom": [[4.192, 7.309, 6.303], [10.113, 2.678, 6.979], [5.676, 0.878, 5.181], [2.933, 5.223, 11.959], [7.445, 2.252, 6.687], [5.81, 6.431, 12.206], [2.158, 2.069, 6.458], [7.081, 7.448, 12.278], [2.629, 6.923, 6.076], [10.121, 0.896, 11.421], [1.363, 6.406, 8.404], [2.094, 8.28, 10.297], [7.486, 5.762, 8.638], [6.693, 7.176, 8.524], [5.198, 10.013, 6.0], [7.705, 1.587, 10.171], [8.448, 8.192, 6.437], [7.742, 5.369, 10.19], [1.152, 9.032, 8.029], [10.499, 6.681, 6.036], [5.989, 3.708, 5.313], [2.847, 2.658, 10.952], [3.583, 10.084, 11.863], [3.377, 1.341, 7.253], [3.102, 1.338, 18.144], [1.363, 6.176, 6.776], [10.162, 0.617, 16.832], [5.959, 2.256, 6.063], [8.923, 8.669, 14.223], [1.162, 3.162, 7.139], [6.44, 9.789, 7.021], [10.015, 4.703, 11.606], [0.999, 7.885, 9.07], [7.632, 8.151, 10.907], [8.837, 1.728, 7.284], [5.156, 6.067, 5.944], [8.263, 9.516, 8.84], [6.666, 4.734, 7.683], [5.213, 7.354, 9.141], [2.66, 8.711, 11.741], [4.788, 8.552, 5.397], [4.954, 4.125, 11.595], [4.536, 6.156, 9.991], [4.737, 2.256, 7.164], [6.757, 0.315, 10.399], [1.644, 3.34, 8.695], [6.424, 5.077, 6.089], [6.314, 3.256, 11.688], [6.694, 2.843, 10.187], [3.511, 3.107, 13.528], [3.631, 7.527, 12.273], [8.926, 6.031, 7.954], [8.643, 1.626, 8.892], [3.774, 10.405, 6.669], [3.436, 3.673, 12.033], [8.523, 5.116, 11.67], [4.245, 7.67, 7.901], [7.83, 5.786, 5.589], [5.05, 8.69, 10.017], [1.404, 4.589, 6.453], [1.479, 8.679, 12.87], [8.901, 8.798, 10.131], [8.938, 6.659, 6.444], [8.978, 0.225, 6.672], [8.763, 1.761, 11.396], [2.813, 1.052, 8.751], [10.046, 7.712, 9.823], [1.973, 2.116, 9.712], [0.706, 1.344, 10.315], [4.307, 6.173, 11.61], [8.286, 6.456, 12.654], [8.029, 9.513, 7.229], [8.701, 4.891, 15.322], [9.954, 1.38, 23.158], [4.706, 9.213, 22.058], [1.207, 7.774, 23.582], [6.454, 1.378, 23.159], [1.374, 2.681, 18.206], [9.954, 6.629, 23.157], [2.361, 9.208, 17.904], [2.956, 8.097, 21.765], [8.203, 9.216, 22.061], [2.955, 6.626, 23.154], [4.688, 4.118, 19.912], [1.201, 5.334, 23.524], [1.205, 3.963, 22.056], [10.072, 5.219, 19.388], [8.2, 5.336, 23.531], [2.792, -0.077, 19.468], [0.958, 9.286, 19.946], [8.206, 2.528, 23.585], [0.254, 0.88, 12.909], [6.455, 2.849, 21.769], [1.151, 1.186, 16.568], [8.206, 7.778, 23.585], [4.704, 7.774, 23.583], [8.203, 3.966, 22.059], [5.529, 3.794, 15.12], [6.318, 10.243, 18.953], [3.153, 5.337, 19.241], [8.136, 9.752, 19.821], [2.955, 2.846, 21.764], [4.702, 2.525, 23.583], [3.244, 3.979, 15.546], [8.2, 0.087, 23.533], [9.943, 0.127, 21.574], [7.048, 9.066, 17.21], [4.793, 9.928, 17.403], [1.207, 2.525, 23.582], [2.95, 0.122, 21.572], [0.708, 7.913, 18.223], [8.352, 4.091, 19.898], [1.104, 6.867, 16.564], [3.007, -0.019, 16.414], [6.312, 6.978, 15.691], [2.898, 4.067, 17.624], [9.267, 0.427, 15.503], [1.205, 9.213, 22.057], [9.953, 8.101, 21.77], [6.45, 0.126, 21.573], [1.201, 0.084, 23.526], [4.704, 3.964, 22.056], [2.951, 5.372, 21.572], [6.336, 0.431, 14.904], [6.586, 4.555, 17.623], [6.455, 6.626, 23.158], [6.449, 5.375, 21.571], [6.518, 3.576, 19.253], [1.451, 6.466, 19.377], [9.518, 6.878, 18.546], [4.705, 0.083, 23.529], [6.453, 8.819, 12.995], [6.456, 8.099, 21.77], [4.668, 9.612, 19.937], [9.942, 5.376, 21.572], [10.585, 5.22, 15.719], [9.925, 0.18, 19.547], [9.954, 2.85, 21.77], [2.955, 1.377, 23.156], [5.017, 7.942, 16.89], [4.704, 5.332, 23.528], [10.533, 4.284, 17.645], [6.471, 1.657, 18.817], [1.318, 3.983, 19.866], [5.533, 9.845, 11.511], [10.564, 9.727, 13.908], [3.738, 8.614, 15.492], [1.38, 9.39, 15.335], [2.196, 7.443, 14.848], [4.21, 6.716, 18.232], [9.632, 9.864, 11.135], [1.15, 1.306, 19.679], [0.758, 6.31, 14.104], [9.644, 1.607, 18.033], [3.446, 5.872, 15.186], [0.856, 5.644, 12.318], [2.9, 9.417, 8.393], [1.344, 3.791, 15.308], [7.648, 9.604, 15.398], [10.122, 9.698, 17.677], [5.866, 1.869, 12.486], [3.768, 1.685, 15.573], [5.277, 1.959, 14.361], [6.864, 5.114, 15.781], [7.478, 4.047, 12.428]]}, "run_times": ["melt and quench of 2 cells with the learned potential PET-MAD, 64 runs (165 atoms): 2,043 to 7,352 s each on 4 vCPUs (AMD EPYC, Intel Xeon).", "r²SCAN relaxation, 126 runs (165 atoms): 115 to 735 s each on 16 vCPUs (AMD EPYC, Intel Xeon).", "HSE06 single point, 3 runs (165 atoms): 440 to 572 s each on 16 vCPUs (AMD EPYC)."]}